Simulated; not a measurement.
{"film": "amorphous SiO₂ with one OH group to six Si", "guest": "Ge", "method": "Plane-wave PAW DFT in our DFT code, at Γ, in fixed periodic cells with one added atom of the guest. Many starts were proposed by a learned potential, and r²SCAN found every structure here, with a cutoff of 330 eV, coarse grids and a held total spin. Energies are single points at those structures, with a free spin and the program's search for lower electronic states, in r²SCAN, r²SCAN+rVV10 and PBEsol at 570 eV, and in HSE06 and DD-PBE0 at 510 eV. (The cutoffs are smooth, and the program's warnings quote their upper ends, 10% higher.) Another method may prefer another site, spin or path than r²SCAN's. DD-PBE0 is PBE0 with 1/ε∞ of exact exchange, here 0.47. A full shell with a wide gap was tested for a magnetic state only in r²SCAN. There is no spin–orbit coupling, and no thermal or zero-point term. A cell's highest filled and lowest empty Kohn–Sham levels are given where they lie at the guest, shifted for its images, which can put them outside the gap.", "cells": "The film is modelled by 5 periodic cells, with no surface, which were chosen from 12 for a low energy and a wide gap. Each was built from chosen groups, with no dangling bond, by Wooten, Winer and Weaire's bond switching on our own rough springs, at a chosen 2.15 g/cm³, so its chemistry is assumed, and a deposited film has more defects. The learned potential PET-MAD-S 1.6 then relaxed each, with or without a brief anneal, and kept whichever of 60 or more local disturbances lowered it, and r²SCAN+rVV10 relaxed it to zero stress. This record uses 3 of them.", "check_against_measurements": "We found no measured energy of solution or charge level to check these against. Ten ions' bonds in silica, two silicate glasses and As₂Se₃ were a mean of 3.7% from those in X-ray absorption, and mostly too long, which missed our mark of 3%. The measured ions have compensating charges nearby, which these lack, and six are in a glass of another composition.", "known_errors": "Cells scatter by a median 0.14 eV, and in 10 trials another seed's first search moved the stablest energy by a mean of 0.15 eV (each about 6% of a typical one), and at worst by 0.65 eV. In cells four times as large, 9 energies at charge +1 moved by a mean of 0.02 eV (about 1%), 16 at +2 by 0.10 eV (2%), and 10 at higher charges by 0.25 eV (5%), and at worst by 0.53 eV. About a tenth of charged sites have a potential that is centred away from the guest, and can be further off. VASP's r²SCAN, at the same structures, differed from 21 energies of solution by a mean of 0.04 eV (1.5%). A search twice as hard found a site over 0.1 eV lower for 16 of 81 charges, and ended that much higher for 3. Real films have rarer and deeper sites, and other defects, than a few small cells do, and their density may differ.", "film_alone": {"atoms_in_a_cell": {"Si": 36, "O": 75, "H": 6}, "density_g_per_cm3": 2.2, "r²SCAN_permittivity_at_Γ_as_a_median_of_three_cells": {"static": 3.94, "optical": 2.13}, "gap_at_Γ_eV": {"r²SCAN": 6.36, "r²SCAN+rVV10": 6.23, "PBEsol": 5.64, "HSE06": 7.5, "DD-PBE0": 10.59}}, "definitions": "An energy of solution is that of moving one atom from its own crystal (diamond-type Ge, relaxed in each semilocal method on a dense mesh), or from the vacuum, to the lowest site found in a cell. Any electrons go to or from the middle of that method's gap. A real contact sets another Fermi level, and each eV higher adds the charge × 1 eV, so a negative energy needn't mean that the metal dissolves. A charge is the whole cell's, and needn't be the guest's oxidation state. Its images are corrected by Kumagai and Oba's scheme. Charges from 0 to +3 were tried. A learned potential relaxed over 100 starts in a cell, in its voids and its bonds, and at each charge r²SCAN relaxed the lowest few and some others. In cell 1 r²SCAN also started from low sites found there for Mg, Ti and Sn. The guest replaces no atom, so a slow reaction with the film could end lower. A charge has values only if r²SCAN leaves no loose electron, hole or spin in the film in at least half of the cells, though the film's own bonds may take up or give a pair of electrons. A level under 0 or over the gap lies in a band. Two of the film's atoms count as bonded up to 0.33 Å over their covalent radii's sum, unless both are Si, Ge, B or P and they share two or more N, O or C neighbours. A bond is listed as broken or made only if their distance also changes by over 0.5 Å, and a metal's contacts with metals, Si or Ge aren't listed.", "stablest_charge_at_mid-gap": {"r²SCAN": "0", "r²SCAN+rVV10": "0", "PBEsol": "0", "HSE06": "0", "DD-PBE0": "0"}, "its_mean_energy_of_solution_eV": {"from_its_crystal": {"r²SCAN": 1.08, "r²SCAN+rVV10": 0.97, "PBEsol": 1.29}, "from_the_free_atom": {"r²SCAN": -2.8, "r²SCAN+rVV10": -3.09, "PBEsol": -2.86, "HSE06": -2.4, "DD-PBE0": -2.32}}, "references'_moments_μB": {"the_free_atom": 2.0}, "mean_charge_levels_over_the_valence_edge_eV": {"r²SCAN": {"+2/0": 2.16}, "r²SCAN+rVV10": {"+2/0": 2.16}, "PBEsol": {"+2/0": 2.09}, "HSE06": {"+2/0": 3.15}, "DD-PBE0": {"+2/0": 4.99}}, "methods_agree_on": {"the_stablest_charge": true, "the_sign_from_its_crystal": true, "the_sign_from_the_free_atom": true}, "by_charge": {"0": {"mean_from_its_crystal_eV": {"r²SCAN": 1.08, "r²SCAN+rVV10": 0.97, "PBEsol": 1.29}, "mean_from_the_free_atom_eV": {"r²SCAN": -2.8, "r²SCAN+rVV10": -3.09, "PBEsol": -2.86, "HSE06": -2.4, "DD-PBE0": -2.32}, "r²SCAN_lowest_sites": {"cell 1": {"from_its_crystal_eV": 0.76, "film's_bonds_changed": {"broken": {"O–H": 2}, "made": {"H–H": 1}}, "neighbours_Å": "O 1.80, O 1.82", "guest's_Bader_charge_e": 1.39, "cell's_moment_μB": 0, "highest_filled_level": {"over_the_film's_valence_edge_eV": 1.0, "share_on_the_guest": 0.48}, "lowest_empty_level": {"over_the_film's_valence_edge_eV": 5.79, "share_on_the_guest": 0.61}, "atoms_within_3.6_Å_of_the_guest_xyz": "O 1.65 0.21 0.68; O -0.47 -1.46 0.99; O -2.26 0.89 1.47; O 1.31 -2.10 -1.67; Si -1.86 -2.08 1.49; Si 2.92 -0.59 1.25; H -2.20 1.86 1.55; O 0.44 2.07 2.57; O -3.14 -1.43 0.73; O 0.85 3.12 -1.50; Si -3.51 0.15 0.74"}, "cell 2": {"from_its_crystal_eV": 0.92, "film's_bonds_changed": {"broken": {"O–H": 2}, "made": {"H–H": 1}}, "neighbours_Å": "O 1.82, O 1.84", "guest's_Bader_charge_e": 1.41, "cell's_moment_μB": 0, "highest_filled_level": {"over_the_film's_valence_edge_eV": 1.17, "share_on_the_guest": 0.46}, "lowest_empty_level": {"over_the_film's_valence_edge_eV": 6.15, "share_on_the_guest": 0.55}, "atoms_within_3.6_Å_of_the_guest_xyz": "O 1.00 -0.35 -1.48; O -1.53 -0.82 -0.60; O 0.38 -2.47 1.11; O -1.78 2.16 -0.37; Si -2.05 -0.74 -2.12; H 0.73 2.87 -1.28; O -1.77 0.78 -2.64; O 0.01 -0.80 3.19; Si 2.04 -0.31 -2.69; H 0.99 2.69 -1.95"}, "cell 3": {"from_its_crystal_eV": 1.55, "film's_bonds_changed": {"broken": {"O–H": 1}}, "neighbours_Å": "H 1.61, O 1.85", "guest's_Bader_charge_e": 1.15, "cell's_moment_μB": 0, "highest_filled_level": {"over_the_film's_valence_edge_eV": 2.03, "share_on_the_guest": 0.47}, "lowest_empty_level": {"over_the_film's_valence_edge_eV": 6.01, "share_on_the_guest": 0.58}, "atoms_within_3.6_Å_of_the_guest_xyz": "H 0.80 -1.19 0.74; O -1.65 -0.68 0.47; O 0.32 -1.92 -1.80; O 1.65 0.84 2.17; O 2.48 -0.59 -1.35; Si -1.91 -1.16 1.97; H 1.67 0.01 2.67; O -1.33 0.01 2.95; O -1.27 -0.35 -3.07; Si 1.94 -2.01 -1.84"}}}, "+1": {"mean_from_its_crystal_eV": {"r²SCAN": 2.54, "r²SCAN+rVV10": 2.37, "PBEsol": 2.48}, "mean_from_the_free_atom_eV": {"r²SCAN": -1.34, "r²SCAN+rVV10": -1.69, "PBEsol": -1.67, "HSE06": -1.44, "DD-PBE0": -1.75}, "r²SCAN_lowest_sites": {"cell 1": {"from_its_crystal_eV": 2.68, "charge_correction_in_that_eV": 0.4, "film's_bonds_changed": "none", "neighbours_Å": "O 2.06, O 2.20", "guest's_Bader_charge_e": 0.8, "cell's_moment_μB": 1.0, "guest's_Hirshfeld_moment_μB": 0.73, "highest_filled_level": {"over_the_film's_valence_edge_eV": 2.88, "share_on_the_guest": 0.69}, "lowest_empty_level": {"over_the_film's_valence_edge_eV": 4.85, "share_on_the_guest": 0.59}, "atoms_within_3.6_Å_of_the_guest_xyz": "O 1.66 0.23 1.21; O -0.46 -1.50 1.55; H 1.42 0.95 1.84; H -0.14 -1.05 2.36; O -2.33 0.69 1.96; O 1.40 -2.39 -1.50; O 0.93 2.84 -1.10; H -2.18 1.65 1.92; Si 2.97 -0.73 1.66; O -1.05 2.02 -2.66; Si -1.89 -2.29 1.93; O -1.17 -2.97 -1.54; O 2.96 -1.93 0.58; O 0.62 1.88 2.99"}, "cell 2": {"from_its_crystal_eV": 2.47, "charge_correction_in_that_eV": 0.41, "film's_bonds_changed": "none", "neighbours_Å": "O 2.14, O 2.24", "guest's_Bader_charge_e": 0.81, "cell's_moment_μB": 1.0, "guest's_Hirshfeld_moment_μB": 0.77, "highest_filled_level": {"over_the_film's_valence_edge_eV": 2.37, "share_on_the_guest": 0.74}, "lowest_empty_level": {"over_the_film's_valence_edge_eV": 4.41, "share_on_the_guest": 0.69}, "atoms_within_3.6_Å_of_the_guest_xyz": "O 1.96 -0.71 0.52; O -0.46 -1.77 -1.29; O 0.67 2.26 1.18; H 1.96 -1.33 1.28; H -0.75 -1.53 -2.18; O 2.81 0.36 -1.65; Si 3.30 -0.59 -0.45; O 0.63 -3.38 0.38; Si -0.37 -3.39 -0.87"}, "cell 3": {"from_its_crystal_eV": 2.45, "charge_correction_in_that_eV": 0.4, "film's_bonds_changed": "none", "neighbours_Å": "O 2.17, O 2.23", "guest's_Bader_charge_e": 0.81, "cell's_moment_μB": 1.0, "guest's_Hirshfeld_moment_μB": 0.78, "highest_filled_level": {"over_the_film's_valence_edge_eV": 2.71, "share_on_the_guest": 0.75}, "lowest_empty_level": {"over_the_film's_valence_edge_eV": 4.75, "share_on_the_guest": 0.69}, "atoms_within_3.6_Å_of_the_guest_xyz": "O -1.09 -1.87 -0.04; O 1.66 -0.76 1.28; H -0.75 -2.46 -0.73; H 1.70 -1.61 1.75; O 2.67 1.24 0.13; O -1.30 -1.34 2.41; O -0.07 3.06 -0.61; Si 3.15 -0.05 1.00; Si -1.75 -2.49 1.37; O -2.03 2.70 1.00; O 2.41 -1.95 -1.74"}}}, "+2": {"mean_from_its_crystal_eV": {"r²SCAN": 3.11, "r²SCAN+rVV10": 2.89, "PBEsol": 2.75}, "mean_from_the_free_atom_eV": {"r²SCAN": -0.77, "r²SCAN+rVV10": -1.17, "PBEsol": -1.4, "HSE06": -1.2, "DD-PBE0": -1.72}, "r²SCAN_lowest_sites": {"cell 1": {"from_its_crystal_eV": 3.2, "charge_correction_in_that_eV": 1.6, "film's_bonds_changed": "none", "neighbours_Å": "O 2.01, O 2.05, O 2.22", "guest's_Bader_charge_e": 1.46, "cell's_moment_μB": 0, "lowest_empty_level": {"over_the_film's_valence_edge_eV": 3.33, "share_on_the_guest": 0.56}, "atoms_within_3.6_Å_of_the_guest_xyz": "O -0.53 -1.07 1.62; O 1.58 0.61 1.17; O 1.16 -1.60 -1.00; H -0.26 -0.56 2.44; H 1.28 1.39 1.71; O -1.30 -2.28 -1.38; O -2.19 1.23 1.75; Si 0.15 -2.97 -1.16; Si -2.07 -1.77 1.99; Si 2.86 -1.57 -0.88; O 3.08 -1.41 0.72; O -3.14 -1.04 1.05; Si 2.99 -0.18 1.76; H -2.12 2.19 1.90"}, "cell 2": {"from_its_crystal_eV": 3.16, "charge_correction_in_that_eV": 1.45, "film's_bonds_changed": {"broken": {"O–H": 1}, "made": {"O–H": 2}}, "neighbours_Å": "O 1.75, O 2.34", "guest's_Bader_charge_e": 1.44, "cell's_moment_μB": 0, "lowest_empty_level": {"over_the_film's_valence_edge_eV": 3.3, "share_on_the_guest": 0.66}, "atoms_within_3.6_Å_of_the_guest_xyz": "O 1.38 -1.02 0.32; O -1.43 -1.83 0.29; O -0.12 0.11 -2.59; O -0.59 -1.32 2.73; O -2.45 -0.80 -1.83; Si -0.94 -2.54 1.72; Si 1.83 -2.49 0.91; Si -2.64 -2.07 -0.85; O 1.87 1.78 -2.34; Si -1.65 -0.27 -3.13; O 0.47 -3.26 1.38"}, "cell 3": {"from_its_crystal_eV": 2.98, "charge_correction_in_that_eV": 1.47, "film's_bonds_changed": {"broken": {"O–H": 1}, "made": {"O–H": 1}}, "neighbours_Å": "O 1.75, O 2.25, O 2.34", "guest's_Bader_charge_e": 1.43, "cell's_moment_μB": 0, "lowest_empty_level": {"over_the_film's_valence_edge_eV": 3.32, "share_on_the_guest": 0.63}, "atoms_within_3.6_Å_of_the_guest_xyz": "O -1.08 -0.93 1.02; O -0.90 -0.58 -1.98; O 0.80 -1.99 -0.94; Si -0.29 -2.10 -2.18; O 3.02 -0.88 -0.28; Si -1.31 -1.35 2.58; Si 2.45 -2.19 -1.00; Si -1.59 0.53 -3.01; O -2.30 1.58 -2.06; O -2.63 2.27 0.38; O -0.72 -0.15 3.52"}}}}, "charges_with_no_value": {"+3": "In r²SCAN a hole lies in the film, or in a new bond between its anions, in most or all of the cells."}, "doubts": ["Some of these results are doubtful; see the notes after them."], "notes_on_the_results": {"doubts": ["No lower charge than the stablest was tried."]}, "run_times": ["the guest's starting places, by geometry alone, 3 runs: 35 to 36 s each on 4 vCPUs (Intel Xeon).", "relaxations with a learned potential, and not DFT, 24 runs (118 atoms): 6 to 40 s each on one shared H100.", "relaxations at each charge, in r²SCAN at the searches' cutoff, in our DFT code, 3 runs (118 atoms): 1,818 to 2,641 s each on 8 vCPUs (AMD EPYC, Intel Xeon).", "relaxations at each charge, in r²SCAN at the searches' cutoff, in our DFT code, 5 runs (118 atoms): 260 to 586 s each on 4 vCPUs (AMD EPYC, AMD EPYC 9755).", "relaxations of the film with the guest taken out, in r²SCAN at the searches' cutoff, in our DFT code, 4 runs (117 atoms): 191 to 373 s each on 4 vCPUs (AMD EPYC, AMD EPYC 9755).", "single points in r²SCAN, with the search for lower states, in our DFT code, 4 runs (117 atoms): 35 to 180 s each on 8 vCPUs (AMD EPYC, AMD EPYC 9755).", "single points in r²SCAN, then r²SCAN+rVV10, then PBEsol, with the search for lower states, in our DFT code, 12 runs (117 to 118 atoms): 43 to 424 s each on 8 vCPUs (AMD EPYC, AMD EPYC 9755, Intel Xeon).", "single points in HSE06, then DD-PBE0, with the search for lower states, in our DFT code, 3 runs (117 atoms): 13 to 15 s each on one H200.", "single points in HSE06, then DD-PBE0, with the search for lower states, in our DFT code, 9 runs (118 atoms): 15 to 35 s each on one H100.", "the free atom in r²SCAN, in our DFT code (1 atoms): 193 s on 8 vCPUs (AMD EPYC).", "the free atom in r²SCAN+rVV10, in our DFT code (1 atoms): 156 s on 8 vCPUs (AMD EPYC).", "the free atom in PBEsol, in our DFT code (1 atoms): 48 s on 8 vCPUs (AMD EPYC).", "the free atom in HSE06, in our DFT code (1 atoms): 116 s on 8 vCPUs (AMD EPYC).", "the free atom in DD-PBE0, in our DFT code (1 atoms): 111 s on 8 vCPUs (AMD EPYC).", "the guest's own crystal, relaxed in r²SCAN, in our DFT code (2 atoms): 9 s on 8 vCPUs (AMD EPYC).", "the guest's own crystal, relaxed in r²SCAN+rVV10, in our DFT code (2 atoms): 16 s on 8 vCPUs (AMD EPYC).", "the guest's own crystal, relaxed in PBEsol, in our DFT code (2 atoms): 8 s on 8 vCPUs (AMD EPYC)."]}